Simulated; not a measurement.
{"step": "Si–H → bare Si + H in a nearby bond, in a cell of charge −1", "site": "a dangling bond on Si, backed by three Si", "place": "0.7 Å into the Si from interface 2, the lower (001) face of Si under HfO₂", "stack": "HfO₂ on Si(001)", "series": ["H that leaves one passivated site, to end in a nearby bond (at H124, a dangling bond on Si, backed by three Si) in a stack of HfO₂ on Si(001), by the charge", "the step X–H → bare X + H in a nearby bond, in a cell of charge −1 (X is the site's own atom), at the dangling bonds in a stack of HfO₂ on Si(001)"], "model": "The clean cell has 237 atoms and is 10.9 × 10.9 Å in the plane. It repeats 17 Å of Si and 14 Å of amorphous HfO₂, with no vacuum. The cell is a periodic stack of 17 Å of Si(001), at its own r²SCAN lattice in the plane, and 14 Å of amorphous HfO₂, of about 10.0 g/cm³. The channel's two faces have 24 Si–O and 4 Si–H bonds, and 2 Si–Si between their own atoms. The film has just enough oxygen to close every shell. The learned potentials NEP89 and PET-MAD melted the film and cooled it over about 160 ps, with restraints that kept the faces' chosen bonds, the layers and a small dipole, and kept it from crystallising. It was chosen from several such quenches for a clean gap and a weak field in the channel, in r²SCAN. r²SCAN made and undid 24 defects in it, to let it settle, and relaxed its atoms and its period. A real interface has many local structures, and this is only one model.", "method": "Plane-wave PAW DFT in our DFT code, with waves that fade out about a cutoff of 510 eV and end at 561, the one k-point (¼, ¼, ¼) and 0.01 eV of Gaussian smearing. A model of springs sketched routes for this step, with its possible partners and the sides from which they meet. A learned potential followed those, and proposed 4 routes. The meta-GGA r²SCAN took a single point at each one's top, and relaxed the ends of each, with all atoms free in a fixed lattice. It ran a climbing-image nudged elastic band of five inner images on 3 of them, and the one with about the lowest top is given, with a preference for the named bonds and for low ends. The screened hybrid HSE06 then relaxed that route's ends and band again. The values in the double range-separated hybrid HISS are single points on HSE06's structures. A charge's periodic images are removed by this study's own solution of Komsa and Pasquarello's model for layered dielectrics. A band edge is the bulk's in the same functional, lined up by the potential in its layer. Every functional's start, top and end were solved with a search for lower electronic states. This is one step at one site of one model, and another mechanism can be lower. The energies have no vibrations, tunnelling or temperature.", "known_errors": "Against 10 measured activation energies of H₂'s reaction with dangling bonds and of the H's loss, with zero-point terms, HSE06 was 0.35 eV off on average (16% of their size). That missed our marks, but beat predicting no change between like cases. The others' mean misses were: HISS 0.36 eV (17%), r²SCAN 0.39 eV (18%). At the Si and Ge of a channel, its barriers counted from H₂ in the gas were on average 0.33 eV too low (21%), and its energies to free an H atom 0.48 eV too high (18%). Some of the measured barriers count from H₂ dissolved in the oxide, which could move that first error by 0.1 eV (6%) either way. Those are all in Si, SiGe, SiC or SiO₂, and no other material's, passivant's or step's energy was checked. This stack's HSE06 barrier for holes from Si into amorphous HfO₂, as a mean over its interfaces, is 0.20 eV (8%) under the median of 6 laboratories' measurements, which span 0.6 eV. This stack's HSE06 barrier for electrons from the valence edge of Si into amorphous HfO₂, as a mean over its interfaces, is 0.07 eV (2%) under one laboratory's measurement. In 162 cases drawn at random, a wider search from another seed found a top over 0.1 eV lower in r²SCAN for 11, by up to 1.05 eV (65% of its barrier). In 124 cases, VASP's r²SCAN barrier on the same structures differed by 0.01 eV on average (0.9%).", "notes": ["In HSE06 Si6 doesn't end bare, but bonded to Hf169 too.", "In HSE06, HISS and r²SCAN the start has an electron in the stack's own bands, or on atoms further from the site. Its energy then may depend on this thin cell, so no barrier or reaction energy uses it.", "In HSE06, HISS and r²SCAN the end has an electron in the stack's own bands, or on atoms further from the site. Its energy then may depend on this thin cell, so no barrier or reaction energy uses it."], "conventions": "The reaction energy is the end's less the start's. Each is this route's own local minimum, with the reactants or the products side by side, and their lowest form can lie well under it. Atoms keep their numbers in the clean stack, but for added ones and the site's own H, which follow those, and z runs across the layers. Each near atom is given in one periodic image, so a bond may cross the cell's edge. An IAO charge is an atom's charge in our DFT code's intrinsic atomic orbitals. This thin cell's gap is wider than the bulk's, so it can hold a carrier on atoms that it would leave in a thick layer.", "bonds_in_HSE06": {"broken": ["Si6–H238", "Si7–Si10"], "formed": ["Si6–Hf169", "Si7–H238", "Si10–H238"]}, "eV over the neutral passivated site alone and an electron at the conduction edge of Si": {"top": {"HSE06": 1.84, "HISS": 1.97, "r²SCAN": 1.86}}, "paths": {"HSE06": {"distance_along_it_angstrom": [0.0, 1.03, 2.01, 3.1, 4.16, 4.97, 5.73], "uncorrected_energy_eV": [0.0, 0.27, 0.71, 1.38, 1.61, 1.43, 1.22], "lengths_angstrom": {"Si6–Hf169": [3.74, 3.69, 3.39, 3.09, 3.18, 3.16, 3.19], "Si6–H238": [1.53, 1.56, 1.73, 1.82, 2.81, 3.2, 3.51], "Si7–Si10": [2.38, 2.37, 2.38, 2.38, 2.72, 3.1, 3.06], "Si7–H238": [3.15, 2.84, 2.57, 1.75, 1.55, 1.59, 1.69], "Si10–H238": [4.7, 4.19, 3.55, 2.56, 1.93, 1.75, 1.58]}}, "r²SCAN": {"distance_along_it_angstrom": [0.0, 0.94, 2.0, 2.96, 4.01, 4.67, 5.43], "uncorrected_energy_eV": [0.0, 0.28, 0.73, 1.36, 1.57, 1.37, 1.18], "lengths_angstrom": {"Si6–Hf169": [3.7, 3.67, 3.28, 3.1, 3.18, 3.16, 3.18], "Si6–H238": [1.54, 1.56, 1.71, 1.92, 2.83, 3.16, 3.48], "Si7–Si10": [2.38, 2.36, 2.38, 2.38, 2.75, 3.06, 3.09], "Si7–H238": [3.16, 2.85, 2.48, 1.71, 1.54, 1.64, 1.69], "Si10–H238": [4.71, 4.16, 3.41, 2.55, 1.91, 1.66, 1.59]}}}, "hydrogen's_vibrations_in_r²SCAN": {"moving_atoms_with_all_others_held": ["H238"], "harmonic_modes_per_cm": {"start": [595, 637, 1886], "top": [474, 743, 1777], "end": [478, 844, 1811]}, "note": "The top's unstable mode needs atoms that are held here, so it isn't among these, and the top's zero-point term keeps a mode too many.", "zero_point_energy_to_add_eV": {"barrier": {"H": -0.008, "D": -0.005}, "reverse_barrier": {"H": -0.009, "D": -0.006}, "reaction_energy": {"H": 0.001, "D": 0.001}}}, "electrons_in_HSE06": {"gap of Si, eV": 1.13, "start": {"iao_charges": {"H238": -0.14, "Si6": 0.04, "Si7": 0.6, "Si10": -0.17}, "hirshfeld_spins": {"Si83": 0.03, "Si75": 0.03, "Si80": 0.03, "Si86": 0.03}}, "top": {"iao_charges": {"H238": -0.09, "Si6": -0.38, "Si7": 0.66, "Si10": -0.14}, "hirshfeld_spins": {"Si10": 0.29, "Si7": 0.09, "H238": 0.08, "Si20": 0.07}, "localised orbitals over the valence edge of Si": [{"eV": -0.57, "spin": "down", "filling": 1.0, "largest_shares": {"Si6": 0.23, "Si13": 0.05, "Si7": 0.04, "Si21": 0.04}}, {"eV": 0.79, "spin": "up", "filling": 1.0, "largest_shares": {"Si10": 0.23, "H238": 0.11, "Si20": 0.07, "Si15": 0.07}}]}, "end": {"iao_charges": {"H238": -0.12, "Si6": -0.38, "Si7": 0.77, "Si10": 0.07}, "hirshfeld_spins": {"Si75": 0.02, "Si80": 0.02, "Si83": 0.02, "Si86": 0.02}}}, "ends_in_HSE06": {"start": [{"atom": "H238", "bonds_angstrom": {"Si6": 1.534}}, {"atom": "Si6", "bonds_angstrom": {"H238": 1.534, "Si13": 2.331, "Si14": 2.359, "Si7": 2.409}, "bond_angles_degrees": [104.0, 105.5, 109.3, 109.5, 111.0, 117.0]}, {"atom": "Si7", "bonds_angstrom": {"O125": 1.62, "Si15": 2.334, "Si10": 2.377, "Si6": 2.409}, "bond_angles_degrees": [103.3, 104.1, 107.5, 108.6, 109.2, 123.4]}, {"atom": "Si10", "bonds_angstrom": {"Si2": 2.333, "Si21": 2.34, "Si20": 2.351, "Si7": 2.377}, "bond_angles_degrees": [96.1, 101.0, 109.3, 112.9, 115.3, 123.0]}], "end": [{"atom": "H238", "bonds_angstrom": {"Si10": 1.581, "Si7": 1.694}, "bond_angles_degrees": [137.9]}, {"atom": "Si6", "bonds_angstrom": {"Si13": 2.353, "Si7": 2.383, "Si14": 2.432, "Hf169": 3.19}, "bond_angles_degrees": [89.6, 95.4, 100.7, 101.1, 107.4, 157.0]}, {"atom": "Si7", "bonds_angstrom": {"O125": 1.595, "H238": 1.694, "Si15": 2.329, "Si6": 2.383}, "bond_angles_degrees": [96.4, 99.0, 106.3, 107.5, 118.1, 125.9]}, {"atom": "Si10", "bonds_angstrom": {"H238": 1.581, "Si20": 2.317, "Si21": 2.32, "Si2": 2.323}, "bond_angles_degrees": [95.7, 104.9, 106.8, 107.6, 117.1, 121.4]}]}, "near_atoms_in_HSE06_angstrom": {"start": {"H238": [2.8, -0.94, -1.12], "Si7": [0.98, 1.2, 0.33], "Si10": [-0.88, 0.33, 1.53], "O120": [-1.7, -0.79, -1.29], "O125": [0.92, 1.61, -1.24], "Si2": [-2.45, -0.7, 0.15], "Si6": [2.59, -0.59, 0.36], "Si21": [0.36, -1.11, 2.89], "Si13": [1.68, -2.44, 1.47], "O158": [0.28, -0.29, -3.27], "Hf169": [1.19, -2.08, -2.77], "O123": [0.0, -3.24, -1.38], "Si15": [1.84, 3.03, 1.5], "O118": [-3.67, 0.37, -0.11], "Hf147": [1.39, 1.64, -3.16], "Si5": [0.52, -3.94, 0.04], "Si20": [-2.27, 1.67, 2.88], "H122": [-1.81, 3.77, -0.85], "Si29": [1.78, 0.29, 4.18], "Si24": [3.2, 1.7, 2.9], "Si14": [4.45, 0.26, 1.54], "Si9": [-3.62, -2.46, 1.28], "O137": [3.37, 1.09, -3.31], "Si26": [-0.98, -2.46, 4.24], "O225": [2.66, -1.54, -4.01], "O152": [2.48, -3.69, -2.87], "Si8": [2.78, 4.62, -0.01], "Si25": [-3.66, 0.24, 4.14], "O121": [5.33, 1.87, -1.13]}, "top, those over 0.1 Å from the start": {"H238": [0.0, 0.0, 0.0], "Si7": [1.17, 1.0, 0.14], "Si10": [-1.01, 0.33, 1.61], "O125": [1.11, 1.79, -1.28], "Si6": [2.68, -0.83, -0.04], "Si13": [1.65, -2.4, 1.38], "Hf169": [1.33, -2.01, -2.67], "Si15": [1.74, 2.91, 1.45], "Hf147": [1.49, 1.69, -3.19], "Si20": [-2.39, 1.65, 2.94], "Si24": [3.15, 1.62, 2.82], "Si14": [4.33, 0.14, 1.41], "Si25": [-3.77, 0.2, 4.14]}, "end, those over 0.1 Å from the start": {"H238": [-0.32, 1.05, 0.73], "Si7": [1.28, 1.19, 0.2], "Si10": [-1.15, 0.16, 1.74], "O120": [-1.68, -0.71, -1.22], "O125": [1.02, 1.75, -1.27], "Si2": [-2.57, -0.75, 0.14], "Si6": [2.57, -0.81, -0.02], "Hf169": [1.31, -2.03, -2.69], "O118": [-3.77, 0.32, -0.11], "Si20": [-2.4, 1.68, 2.96], "Si14": [4.28, 0.16, 1.41], "Si25": [-3.79, 0.19, 4.15]}}, "other_routes_in_r²SCAN": ["Its top lies 0.05 eV over the given one's.", "Its top lies 0.15 eV over the given one's."], "run_times": ["r²SCAN relaxation in our DFT code (237 atoms): 120 s on 16 vCPUs (AMD EPYC).", "r²SCAN single point with a search for lower states in our DFT code, 4 runs (237 atoms): 243 to 2,387 s each on 16 vCPUs (AMD EPYC, Intel Xeon, Intel Xeon 6975P-C).", "sketches of the reaction's routes from a model of springs: 2 s on 2 vCPUs (AMD EPYC).", "searches for saddles and their ends with a learned potential, and not DFT (237 atoms): 23 s on one shared H100.", "r²SCAN single point in our DFT code, 4 runs (237 atoms): 134 to 235 s each on 16 vCPUs (AMD EPYC, Intel Xeon).", "r²SCAN relaxation of a reaction's end in our DFT code, 8 runs (237 atoms): 202 to 557 s each on 16 vCPUs (AMD EPYC, Intel Xeon).", "r²SCAN elastic band in our DFT code, 3 runs (237 atoms): 2,230 to 7,830 s each on 32 vCPUs (AMD EPYC, Intel Xeon).", "HSE06 relaxation in our DFT code (237 atoms): 712 s on 16 vCPUs (AMD EPYC).", "HSE06 single point with a search for lower states in our DFT code (237 atoms): 1,194 s on 32 vCPUs (AMD EPYC).", "HSE06 relaxation of a reaction's end in our DFT code, 2 runs (237 atoms): 829 to 877 s each on 32 vCPUs (Intel Xeon).", "HSE06 elastic band in our DFT code (237 atoms): 421 s on one H100.", "HSE06 single point with a search for lower states in our DFT code, 3 runs (237 atoms): 73 to 74 s each on one H100.", "HISS single point with a search for lower states in our DFT code, 3 runs (237 atoms): 86 to 90 s each on one H100.", "HISS single point with a search for lower states in our DFT code (237 atoms): 1,365 s on 32 vCPUs (AMD EPYC).", "r²SCAN displacements of hydrogen in our DFT code, 3 runs (237 atoms): 645 to 862 s each on 16 vCPUs (Intel Xeon, Intel Xeon 6975P-C)."]}